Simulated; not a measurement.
{"formula": "Ag2HgGeS4", "space_group": "Pc", "property": "point defect", "of": {"defect": "Fe on Ge's site"}, "method": {"name": "HSE06 supercell at one k-point, with the atoms held where r²SCAN left them after a search in PBEsol, and corrected for its size", "program": "VASP 6.6.1, with our DFT code for the band gap and the permittivities, and pydefect 0.10.1 for the correction", "known_error": "Twelve levels of V to Ni in five semiconductors, none an oxide or halide, lay 0.2 eV too near the valence band on average and up to 0.75."}, "notes": ["Charges from +2 to −4 were calculated, in a supercell of 48 atoms whose images lie 9.6 Å apart. There, at one mean-value k-point, away from Γ, VASP relaxed 32 defect structures with PBEsol, and then, with r²SCAN, the best at each charge that the defect held. A relaxation stops, often at its first step in the second functional, once it is predicted to gain under 4 meV more in the first or 8 meV in the second, and that gain is counted. One that runs out of steps may have up to 50 meV left. The size correction (after Kumagai and Oba) uses a static permittivity of 12.0 to 13.4 by axis.", "Where Fe has a partly filled d or f shell, its levels are less sure, since its structures and spins are r²SCAN's, and a hybrid too can misplace such a shell.", "Only the nearest neighbours are listed, so longer bonds may be left out.", "The remaining notes are on the crystal's structure and ground state.", "r²SCAN puts Cu's and Ag's filled d levels too high, so such a compound's gap is typically 0.6 to 1.1 eV too narrow, and can close."], "caution": "Some of these results are doubtful; see the notes after them.", "structure": {"cell": {"a": 6.661, "b": 6.928, "c": 10.405, "beta": 129.46}, "sites": [["Ag", "2a", 0, 0.1512, 0], ["Ag", "2a", 0.2283, 0.317, 0.7537], ["Hg", "2a", 0.7211, 0.3116, 0.2383], ["Ge", "2a", 0.491, 0.1822, 0.4975], ["S", "2a", 0.1596, 0.1835, 0.5001], ["S", "2a", 0.3676, 0.3322, 0.267], ["S", "2a", 0.6081, 0.1179, 0.9922], ["S", "2a", 0.8278, 0.3295, 0.7285]], "relaxed_in": "r²SCAN", "starting_structure": "a calculated one from the Materials Project"}, "values": {"host_band_gap_eV": 1.54, "stable_charges": [0, -1], "transition_levels": [{"charges": "0/-1", "above_valence_band_eV": null, "below_conduction_band_eV": null}]}, "ground_state": {"method": "r²SCAN", "program": "our DFT code", "energy_above_hull_meV_per_atom": 0, "magnetic_order": "none"}, "notes_on_the_results": {"notes": ["VASP then ran HSE06 on five of the defect's structures and on the perfect cell, with the atoms held. Those are the states that were stable in r²SCAN or might become so, and the hybrid hasn't tested any other charge. The valence-band top is the perfect cell's highest level, moved by r²SCAN's step from its k-point to the true top, and the gap of 1.5 eV is HSE06's by our DFT code. These values leave out spin–orbit coupling, which narrows the ground state's gap by 0.02 eV.", "A carrier is widely spread in the hybrid. In so small a cell its exchange with itself and the size correction then make its level too deep, so that isn't settled. In our tests such acceptors came out 0.15 to 0.35 eV deeper than measured.", "A charge of +1 isn't counted, since its last carriers are probably the band's own, which only so small a cell holds near the defect.", "As the Fermi level rises through the gap, the defect's charge seems to go from +1 to 0, then −1. (+1/0) isn't settled, and came out 0.01 eV above the valence-band top and 1.53 eV below the conduction-band bottom. (0/−1) isn't settled, and came out 0.30 eV above the valence-band top and 1.24 eV below the conduction-band bottom.", "Counting from the valence-band top, the study from r²SCAN's energies, in the same gap, has (+2/−1) at 0.41 eV. Not all of that study's levels are settled.", "At a charge of −1, with five unpaired electrons and 85% of the atoms' spin on one Fe, it has 4 S at 2.27 Å, where Ge had 4 S at 2.23 Å. At a charge of 0, with four unpaired electrons and 89% of the atoms' spin on one Fe, it has 4 S at 2.23 Å, where Ge had 4 S at 2.23 Å. At a charge of +1, with three unpaired electrons and 83% of the atoms' spin on one Fe, it has 4 S at 2.18 to 2.20 Å, where Ge had 4 S at 2.23 Å.", "At a charge of +1 and 0 a carrier has a wide orbital, which in so small a cell gains up to 0.12 eV too much by exchange with itself, so it may be bound that much less."]}, "run_times": {"this_property": ["Our DFT code, HSE06 single point with band energies (16 atoms, 54 k-points, bands at 1 k-point): 2.2 min on 32 vCPUs (AMD EPYC).", "Our DFT code, r²SCAN single point with band energies (16 atoms, 54 k-points, bands at 4 k-points): 20 s on 4 vCPUs (AMD EPYC 9R45).", "Our DFT code, r²SCAN DFPT Γ-point phonons, permittivity and Born charges with their ground state (16 atoms, 72 k-points, 294-point k-mesh for the density and further k-points of its own for the field's response): 9.4 min on 16 vCPUs (Intel Xeon).", "pydefect, finite-size charge corrections, 38 runs: 2 to 3 s each on 4 vCPUs (AMD EPYC), summing to 81 s.", "Its runs, timed or not, include those on the perfect crystal, and the semilocal search for the defect's structures."]}}